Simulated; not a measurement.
{"formula": "C12H14Cl6N2Pu", "space_group": "P-1", "property": "relaxed structure and formation energy", "method": {"name": "r²SCAN+rVV10", "program": "dft", "known_error": "On molecular and organic crystals with hydrogen in our tests, none with a Hubbard U, it put 14 formation energies 0.1 eV per atom below their measured enthalpies, and made volumes 5% too small, on average."}, "notes": ["The values with spin–orbit coupling rest on a further run, with no atom moved and the spins started along c. All the others leave it out. With Pa to Cm we haven't tested the coupling's effect on the formation energy against measurement, and it can differ much between functionals and between programs.", "The hull is built from a list of measured and predicted phases of these elements, in the same method. Most of those were relaxed by a learned potential and then loosely by DFT, which in a few left the potential's cell as it was.", "In our tests the cohesive energies of Th to Cm missed by up to 1 eV per atom.", "The density takes Pu's mass number as 244.", "The formation energy leaves out zero-point energy, which matters with so much hydrogen, and in our tests those of compounds rich in N–H bonds lay 0.06 to 0.19 eV per atom below their measured enthalpies.", "The cohesive energy is relative to free atoms, and not to free molecules.", "An organic compound can lie far above the hull and still keep, since its bonds change only over high barriers.", "The groups are judged by their atoms' distances, and leave out bonds to metals.", "A label such as N1 counts that element's sites, in the structure's order.", "Our list of phases has no other structure of this formula, so none was compared.", "A partly filled 5f shell has several states in r²SCAN, and a calculation can end in one that is up to 0.1 eV per atom above the lowest, with another gap and another ranking of the magnetic orders.", "The moments on plutonium are the spins alone, without the orbital moment, which opposes the spin and is usually as large or larger. The real moments on plutonium, and their order, may be quite different, or they may vanish.", "Plutonium has no stable isotope, so this crystal is radioactive.", "With spin–orbit coupling a gap in r²SCAN+rVV10 is usually too narrow, so it needn't be nearer the real one than the gap without.", "r²SCAN+rVV10 can choose the wrong magnetic order, or give one to a crystal that really has none."], "caution": "Some of these results are doubtful; see the notes after them.", "structure": {"cell": {"a": 8.005, "b": 9.026, "c": 13.029, "alpha": 75.3, "beta": 88.85, "gamma": 81.38}, "sites": [["N", "2i", 0.1129, 0.2382, 0.0172], ["N", "2i", 0.2084, 0.2604, 0.5244], ["H", "2i", 0.0384, 0.4285, 0.7092], ["H", "2i", 0.0822, 0.6297, 0.925], ["H", "2i", 0.1026, 0.1372, 0.4361], ["H", "2i", 0.1064, 0.0512, 0.8286], ["H", "2i", 0.174, 0.8422, 0.4695], ["H", "2i", 0.1955, 0.2555, 0.0707], ["H", "2i", 0.1945, 0.9454, 0.2189], ["H", "2i", 0.293, 0.6612, 0.0545], ["H", "2i", 0.2764, 0.5916, 0.2888], ["H", "2i", 0.3068, 0.3922, 0.6101], ["H", "2i", 0.3026, 0.1042, 0.9575], ["H", "2i", 0.3211, 0.2492, 0.4864], ["H", "2i", 0.3509, 0.7205, 0.3532], ["H", "2i", 0.358, 0.8315, 0.1675], ["Pu", "2i", 0.4617, 0.7477, 0.7466], ["C", "2i", 0.0477, 0.3603, 0.6512], ["C", "2i", 0.0491, 0.6955, 0.9831], ["C", "2i", 0.0596, 0.1248, 0.8801], ["C", "2i", 0.0702, 0.7904, 0.4487], ["C", "2i", 0.0799, 0.1963, 0.4987], ["C", "2i", 0.0883, 0.7099, 0.3696], ["C", "2i", 0.1103, 0.8085, 0.1238], ["C", "2i", 0.1629, 0.7157, 0.0543], ["C", "2i", 0.1699, 0.1511, 0.9508], ["C", "2i", 0.1964, 0.3424, 0.5977], ["C", "2i", 0.2319, 0.8329, 0.2013], ["C", "2i", 0.2464, 0.7039, 0.307], ["Cl", "2i", 0.1463, 0.8625, 0.7101], ["Cl", "2i", 0.2141, 0.3548, 0.2182], ["Cl", "2i", 0.3739, 0.4882, 0.856], ["Cl", "2i", 0.4365, 0.007, 0.3705], ["Cl", "2i", 0.455, 0.6365, 0.5802], ["Cl", "2i", 0.4797, 0.8661, 0.9073]], "relaxed_in": "r²SCAN+rVV10", "before_relaxation": {"source": "a measured one from the Crystallography Open Database", "space_group": "P-1", "cell": {"a": 7.929, "b": 9.171, "c": 13.182, "alpha": 76.27, "beta": 89.41, "gamma": 82.04}, "sites": [["N", "2i", 0.1158, 0.2391, 0.0171], ["N", "2i", 0.2065, 0.266, 0.5266], ["H", "2i", 0.0346, 0.4214, 0.7028], ["H", "2i", 0.0827, 0.6354, 0.9368], ["H", "2i", 0.0913, 0.1443, 0.4483], ["H", "2i", 0.101, 0.0626, 0.8357], ["H", "2i", 0.1625, 0.8378, 0.4634], ["H", "2i", 0.188, 0.2541, 0.0626], ["H", "2i", 0.1948, 0.9327, 0.2189], ["H", "2i", 0.2745, 0.6669, 0.0588], ["H", "2i", 0.2748, 0.607, 0.2895], ["H", "2i", 0.2874, 0.3948, 0.6121], ["H", "2i", 0.2881, 0.1073, 0.9548], ["H", "2i", 0.3033, 0.2562, 0.494], ["H", "2i", 0.3446, 0.7205, 0.3491], ["H", "2i", 0.346, 0.8373, 0.1709], ["Pu", "2i", 0.4586, 0.749, 0.7459], ["C", "2i", 0.0453, 0.3619, 0.6525], ["C", "2i", 0.0467, 0.6956, 0.9847], ["C", "2i", 0.0615, 0.1257, 0.8812], ["C", "2i", 0.0708, 0.7909, 0.4461], ["C", "2i", 0.0785, 0.1986, 0.5016], ["C", "2i", 0.0896, 0.7117, 0.3673], ["C", "2i", 0.1094, 0.8084, 0.1248], ["C", "2i", 0.1603, 0.7158, 0.0559], ["C", "2i", 0.172, 0.1513, 0.9518], ["C", "2i", 0.1941, 0.3471, 0.5982], ["C", "2i", 0.2325, 0.8334, 0.2026], ["C", "2i", 0.2487, 0.7074, 0.306], ["Cl", "2i", 0.1447, 0.8646, 0.7107], ["Cl", "2i", 0.2187, 0.3571, 0.2176], ["Cl", "2i", 0.3735, 0.4969, 0.8542], ["Cl", "2i", 0.4407, 0.0133, 0.37], ["Cl", "2i", 0.4587, 0.6379, 0.5808], ["Cl", "2i", 0.4732, 0.8644, 0.9065]]}}, "values": {"formation_energy_eV_per_atom": -0.479, "energy_above_hull_meV_per_atom": 133, "cohesive_energy_eV_per_atom": 4.66, "band_gap_eV": 1.23, "gap_is_direct": false, "least_direct_gap_eV": 1.26, "density_g_per_cm3": 2.37, "volume_Å3_per_atom": 12.86, "magnetic_order": "ferromagnetic", "kind_of_order_is_decided_in_this_method": false, "net_moment_μB_per_formula_unit": 4.0, "formation_energy_with_spin_orbit_eV_per_atom": -0.482, "band_gap_with_spin_orbit_eV": 1.13, "covalent_groups_of_non_metals_per_formula_unit": {"C12H14N2": 1}, "dimensions_of_bonding": 0, "is_polar": false, "nearest_neighbours_Å": {"N–H": 1.03, "H–C": 1.08, "C–C": 1.38, "H–Cl": 2.25, "Pu–Cl": 2.58}, "neighbours": {"N1 and N2": "1 H at 1.03 Å and 2 C at 1.34 Å (C–N–C 123°)", "H1, H2, H3, H4, H5, H7, H8, H9, H10, H11, H13 and H14": "1 C at 1.08 to 1.09 Å", "H6 and H12": "1 N at 1.03 Å, facing 1 Cl at 2.25 to 2.33 Å (N–H···Cl 144 to 146°)", "Pu": "6 Cl at 2.58 to 2.63 Å [PuCl₆ octahedron, angles 84 to 96°]", "C1, C3, C4 and C8": "1 H at 1.08 Å and 2 C at 1.38 to 1.40 Å (C–C–C 120°)", "C2, C5, C9 and C10": "1 H at 1.08 Å, 1 N at 1.34 Å and 1 C at 1.38 Å (N–C–C 119 to 120°)", "C6 and C7": "3 C at 1.40 to 1.50 Å", "C11 and C12": "2 H at 1.09 Å (108 to 109° apart) and 2 C at 1.49 to 1.55 Å (C–C–C 112°)", "Cl1 and Cl2": "1 H at 2.33 to 2.56 Å (bonded to another atom) and 1 Pu at 2.59 to 2.63 Å", "Cl3 and Cl4": "1 Pu at 2.58 to 2.60 Å", "Cl5": "1 H at 2.25 Å (bonded to another atom) and 1 Pu at 2.61 Å", "Cl6": "3 H (1 at 2.59, 1 at 2.61 and 1 at 2.66 Å) (bonded to other atoms) and 1 Pu at 2.60 Å"}, "lowest_mixture_of_other_formulas": [{"formula": "C", "share_of_atoms": 0.307}, {"formula": "NH4Cl", "space_group": "P-43m", "share_of_atoms": 0.286, "formation_energy_eV_per_atom": -0.706, "structure_is_from": "the Materials Project"}, {"formula": "CH4", "space_group": "I-43m", "share_of_atoms": 0.179, "formation_energy_eV_per_atom": -0.258, "structure_is_from": "the Materials Project"}, {"formula": "PuCl3", "space_group": "P6_3/m", "share_of_atoms": 0.114, "formation_energy_eV_per_atom": -2.514, "structure_is_from": "the Materials Project"}, {"formula": "NH4(HCl)3Cl", "space_group": "R3c", "share_of_atoms": 0.114, "formation_energy_eV_per_atom": -0.674, "structure_is_by_analogy": true}], "energy_above_that_mixture_meV_per_atom": 133}, "measured": ["Measured at 100 K: a = 7.929 Å, b = 9.171 Å, c = 13.182 Å, α = 76.27°, β = 89.41° and γ = 82.04° (Wilson et al., Inorganic chemistry, 2014; COD 4337546). The relaxed volume is 2.4% smaller. In the measured cell, the relaxed fractional coordinates put every atom but H within 0.08 Å of its measured place, and every H within 0.21 Å. A measured place of H is often rough, above all where it was found with X-rays, which hardly see H and put it too near the atom that it is bonded to."], "notes_on_the_results": {"notes": ["DFT reaches this structure both by itself and after a learned potential has taken the relaxation's first steps. No distortion of lower symmetry was looked for, except any that an order of spins or orbitals brings, so the crystal may be unstable against one.", "The lowest orders that were compared lie within 1 meV per magnetic atom of each other, so in this method the crystal would order only below about 10 K, if at all, unless other pairs of spins couple more strongly.", "The strongest bonds, judged by their lengths, form separate C₁₂H₁₄N₂ and PuCl₆ groups, and the shortest contact between those is H–Cl at 2.25 Å. Between atoms other than H it is N–Cl at 3.15 Å.", "The formation energy is relative to N₂ molecules, H₂ molecules, distorted δ-Pu (not its usual form, antiferromagnetic in r²SCAN+rVV10, unlike the real metal), graphite and Cl₂ molecules.", "The magnetic order is undecided, since the lowest states are too close to rank with confidence.", "The band gap is indirect, from Γ to the zone-boundary point k = (0.5, 0, 0). Both edges of the gap belong to the majority spin. The least direct gap within one spin lies at Γ. r²SCAN puts the filled 5f levels of plutonium too high and the empty ones too low, so the real gap may be much wider than r²SCAN's. Here k is in the reciprocal axes of the conventional cell."]}, "run_times": {"relaxation_and_ground_state": ["The learned potential PET-OMat, first guess at the structure, which DFT may not use (70 atoms): 59 s on 4 vCPUs (AMD EPYC).", "r²SCAN+rVV10 single point, 22 runs (spin-polarised): from 32 s (70 atoms, 12 k-points, light settings) to 4.7 min (70 atoms, 12 k-points) on 16 vCPUs, summing to 38 min.", "r²SCAN+rVV10 relaxation, with its SCF unconverged (70 atoms, 12 k-points, spin-polarised, 5 steps): 18 min on 16 vCPUs (Intel Xeon).", "r²SCAN+rVV10 relaxation (70 atoms, 12 k-points, spin-polarised, 26 steps): 62 min on 32 vCPUs (Intel Xeon).", "r²SCAN+rVV10 relaxation, 6 runs (spin-polarised): from 6.6 min (70 atoms, 18 k-points, 2 steps) to 22 min (140 atoms, 30 k-points, 2 steps) on 16 vCPUs, summing to 77 min.", "r²SCAN+rVV10 single point with band energies, 3 runs (70 atoms, spin-polarised): from 4.0 min (60 k-points, bands at 85 k-points) to 6.1 min (60 k-points, bands at 63 k-points) on 16 vCPUs, summing to 14 min.", "r²SCAN+rVV10+SOC single point with band energies, 2 runs (70 atoms, 8 k-points): 40 min (bands at 16 k-points) and 2.5 h (with a search for the band edges over many further k-points) on 16 vCPUs.", "Together these used 124 vCPU-hours."]}}